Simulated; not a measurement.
{"step": "Ru(C6H6)* → Ru(cyclo[CCHCHCHCHCH])* + H*", "abbreviations": {"C6H6": "benzene, C6H6"}, "face": "RuAl(100)", "about": "Part of a network of reactions for the thermal atomic layer deposition of RuAl on itself. The slab was cut from the crystal at rev-vdW-DF2's lattice (a = 2.993 Å), and is 8.8 Å thick, with its lowest 57% of atoms held and Al outermost. In rev-vdW-DF2 it had the lowest surface energy of 8 endings of 5 low-index faces that aren't polar, each in its smallest cell, at chemical potentials midway between those of the film's equilibria with its two neighbouring solids. In rev-vdW-DF2's tests of this slab with Cl, CO and an adatom, a finer k-mesh than the energies' moved an energy of adsorption by up to 0.02 eV (0.9%), a wider cell (where the site was the same) by 0.02 eV (0.9%), and more held layers by 0.02 eV (1.2%), where the percentages are of those energies' mean size.", "method": "Plane-wave PAW DFT in our DFT code. rev-vdW-DF2 made the structures and vibrations, from starts that learned potentials proposed, and r²SCAN+rVV10, optB88-vdW and RPBE are single points on those structures. optB88-vdW is close kin to rev-vdW-DF2, so their agreement shows little, and RPBE has no dispersion, so it binds large fragments too weakly. A star marks what is adsorbed. Each fragment is alone in its cell on a clean face, where a film that grows is crowded and rough. Energies are electronic, with no zero-point energy unless they say so. The slab is Al48Ru36, with its lowest 48 atoms held, in a cell of 1.07 nm² by 27.5 Å, with a dipole correction. Its k-mesh is 2×2 shifted for structures and 3×3 for energies, which are extrapolated from a Gaussian smearing of 0.2 eV. Each energy had a search for lower electronic states. rev-vdW-DF2's also tested for a magnet, and the other methods have spin only where it found one. Wavenumbers are with the slab held still, so by the reduced mass the stretch of a bond to one of its atoms is too low, by up to about half where that atom is much the lighter. Reactants and products are each at their lowest found, and apart, from runs that aren't among those timed here. Atoms count as bonded within 1.22 times the sum of their covalent radii plus 0.1 Å, and hollows of different stacking aren't told apart.", "search": "The learned potential PET-MAD began 18 scans and 40 guesses with the bonds half made, and refined the lowest, which it also tried at 24 other places. Another learned potential climbed from 32 copies of the lowest tops. DFT tried 3 of the lowest paths, and a lower one may exist. Moves between sites and conformers are taken to be faster than the step. One calculator jumped between all these structures, which is the likely cause of any warning on its trajectory's energy.", "known_errors": ["Against 15 barriers of small molecules on Ru, Rh, Ir and NiAl, derived from measurements (three are those of functionals that match molecular beams, one of them RPBE), the mean absolute error was 0.41 eV (46% of the mean size) in rev-vdW-DF2, 0.50 (55%) in r²SCAN+rVV10, 0.35 (39%) in optB88-vdW and 0.16 (18%) in RPBE. On average rev-vdW-DF2 put the 7 from the gas 0.56 eV (77%) too low, the 5 splittings on the surface 0.29 eV (31%) too low and the 3 recombinations 0.28 eV (22%) too high. In rev-vdW-DF2, 29 differences between them of over 0.2 eV (0.87 on average) were 58% off, and 86% had the right sign. So rev-vdW-DF2 missed our pass mark (0.2 eV and 25%, with differences under 50% off and 85% right in sign). RPBE met it. Trends between faces are barely tested. No measured case had a halogen, a precursor or a large ligand, or was on Mo or a silicide.", "In all 26 whole reactions that were checked against tabulated enthalpies (of metal halides, carbonyls and RuO₄), all four methods put the way from the gaseous precursor to the film too far uphill, by a mean 1.6 to 1.9 eV a molecule (47% to 57% of the mean size). Their spread doesn't show this error, and how it's shared among the steps is unknown.", "A random 162 steps were searched again on PET-MAD alone, about three times as hard and from another seed. In rev-vdW-DF2 its top was over 0.1 eV lower (about 14% of a typical barrier) in 24, and that much higher in 11. Only 10 of the lower ones were converged saddles that lead to the products, and those were at most 0.5 eV lower.", "As a test of the program alone, VASP made r²SCAN+rVV10 single points on the same structures for 1099 steps of smaller fragments without spin. Its barriers differed from our DFT code's by a mean 0.004 eV (0.6% of their mean size), and by at most 0.03."], "outcome": "The top is a saddle that was converged on DFT's forces, with a negative curvature along its mode. DFT relaxations from its two sides gave the structures before and after it. Those could stop at 0.05 eV/Å, so either may be a shelf and no true minimum.", "top_above_the_reactants_eV": {"rev-vdW-DF2": 2.2, "r²SCAN+rVV10": 2.41, "optB88-vdW": 2.23, "RPBE": 2.36, "range": "0.21 eV, 9% of their mean size (0.21 eV without RPBE)"}, "reaction_energy_eV": {"rev-vdW-DF2": 1.01, "r²SCAN+rVV10": 1.23, "optB88-vdW": 0.95, "RPBE": 1.08, "range": "0.28 eV, 26% of their mean size (0.28 eV without RPBE)", "signs": "agree"}, "rates": {"about": "By transition-state theory, at kT/h over the highest in free energy of the top and the two sides, with no tunnelling, diffusion or count of equivalent paths. Where two fragments meet, a constant is per site, and is to be multiplied by both coverages. The adsorbate's atoms vibrate harmonically on a rigid slab, with imaginary modes and those under 50 cm⁻¹ raised to that, which understates the entropy of what is loosely bound.", "°C": [200, 300, 400], "forward": {"rev-vdW-DF2_zero_point_change_to_the_top_eV": -0.23, "rev-vdW-DF2_prefactor_over_the_top_at_300_°C_per_s": "2.2e+12", "log10_rate_constant_per_s": {"rev-vdW-DF2": [-8.7, -4.9, -2.3], "r²SCAN+rVV10": [-10.9, -6.8, -3.9], "optB88-vdW": [-9.1, -5.3, -2.6], "RPBE": [-10.4, -6.4, -3.5], "range": [2.2, 1.9, 1.6], "range_without_RPBE": [2.2, 1.9, 1.6]}}, "backward": {"rev-vdW-DF2_zero_point_change_to_the_top_eV": -0.09, "rev-vdW-DF2_prefactor_over_the_top_at_300_°C_per_s": "1.2e+13", "log10_rate_constant_per_s": {"rev-vdW-DF2": [1.4, 3.5, 4.9], "r²SCAN+rVV10": [1.4, 3.5, 5.0], "optB88-vdW": [0.3, 2.6, 4.2], "RPBE": [0.4, 2.7, 4.3], "range": [1.1, 0.9, 0.8], "range_without_RPBE": [1.1, 0.9, 0.8]}}}, "in_rev-vdW-DF2": {"apart": {"Ru(C6H6)*": "Ru to 4 Al and 1 Ru", "Ru(cyclo[CCHCHCHCHCH])*": "Ru to 4 Al and 1 Ru; C to 1 Al", "H*": "H to 1 Al"}, "along_the_path": {"before": {"eV_against_the_top_on_the_structures_mesh": -2.19, "parting_C2–H3_Å": 1.09, "bonded": "Ru to 4 Al and 1 Ru"}, "top": {"eV_against_the_top_on_the_structures_mesh": 0.0, "parting_C2–H3_Å": 1.75, "bonded": "Ru to 4 Al and 1 Ru; C to 1 Al; H to 1 Al"}, "after": {"eV_against_the_top_on_the_structures_mesh": -1.09, "parting_C2–H3_Å": 3.31, "bonded": "Ru to 4 Al and 1 Ru; C to 1 Al; H to 1 Al"}}, "at_the_top": {"bonds_to_the_slab_Å": {"Ru1–Al(s)": [2.54, 2.55, 2.55, 2.59], "Ru1–Ru(s)": [2.98], "C2–Al(s)": [2.22], "H3–Al(s)": [1.87]}, "own_bonds_Å": {"Ru1–C2": 2.19, "Ru1–C4": 2.25, "C2–C4": 1.44, "Ru1–C6": 2.29, "C4–C6": 1.43, "Ru1–C8": 2.28, "C6–C8": 1.42, "Ru1–C10": 2.28, "C8–C10": 1.42, "Ru1–C12": 2.23, "C2–C12": 1.44, "C10–C12": 1.42}, "bader_charge_e": -2.33, "bader_charges_e": {"Ru1": -1.21, "C2": -0.45, "C4": -0.08, "C6": -0.08, "C8": -0.08, "C10": -0.08, "C12": -0.09}, "work_function_eV": {"clean": 3.36, "with_it": 3.47}, "d_band_centre_of_the_bonded_atoms_when_clean_eV": -1.24, "largest_move_of_a_slab_atom_Å": 0.19, "wavenumbers_cm-1": "1208i 70 93 102 127 141 161 275 292 347 395 437 561 581 607 677 763 786 836 870 894 913 939 963 989 1012 1119 1125 1247 1321 1363 1387 1448 1455 3001 3043 3082 3086 3108", "structure_Å": "Ru1 0.00 0.00 1.63; C2 -1.94 -0.72 2.34; H3 -3.11 -1.82 1.65; C4 -1.78 0.61 2.86; H5 -2.51 1.39 2.61; C6 -0.62 1.00 3.60; H7 -0.49 2.04 3.90; C8 0.40 0.05 3.87; H9 1.30 0.34 4.41; C10 0.21 -1.31 3.49; H11 0.97 -2.06 3.72; C12 -0.95 -1.68 2.75; H13 -1.08 -2.72 2.44; Ru(s) 0.02 0.05 -1.35; Al(s) -2.08 -0.42 0.14; Al(s) 0.48 -1.96 0.07; Al(s) -0.34 2.04 0.13; Al(s) 2.04 0.44 0.18; Al(s) -3.66 -2.81 0.16"}}, "run_times": ["a search for a fragment's poses with the learned potential PET-MAD (97 atoms): 563 s on 16 vCPUs (AMD EPYC).", "a search for a step's saddles with the learned potential PET-MAD (97 atoms): 1,509 s on 16 vCPUs (AMD EPYC).", "rev-vdW-DF2 search for a saddle and its ends in our DFT code, with the learned potential PET-MAD choosing the steps (97 atoms): 1,127 s on 16 vCPUs (AMD EPYC).", "rev-vdW-DF2 relaxation of a slab in our DFT code (84 atoms): 28 s on 16 vCPUs (AMD EPYC).", "rev-vdW-DF2 single point on a slab in our DFT code, with a search for lower electronic states, 3 runs (84 to 97 atoms): 16 to 327 s each on 16 vCPUs (AMD EPYC).", "r²SCAN+rVV10 single point on a slab in our DFT code, with a search for lower electronic states, 2 runs (84 to 97 atoms): 105 to 187 s each on 16 vCPUs (AMD EPYC).", "optB88-vdW single point on a slab in our DFT code, with a search for lower electronic states, 2 runs (84 to 97 atoms): 30 to 72 s each on 16 vCPUs (AMD EPYC).", "RPBE single point on a slab in our DFT code, with a search for lower electronic states, 2 runs (84 to 97 atoms): 25 to 43 s each on 16 vCPUs (AMD EPYC).", "searches for saddles and their ends with a learned potential, and not DFT (97 atoms): 9 s on one shared H100.", "rev-vdW-DF2 force constants of an adsorbate by finite differences in our DFT code, 3 runs (97 atoms): 482 to 636 s each on 16 vCPUs (AMD EPYC)."]}